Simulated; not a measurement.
{"formula": "RbCoUS3", "space_group": "Cmcm", "property": "magnetic ground state among collinear orders", "method": {"name": "r²SCAN", "program": "dft", "known_error": "On compounds of Ce, Yb and the actinides in our tests, it told rightly whether a magnet has a net moment or is an antiferromagnet in 29 of 41, and gave moments to 30 of 43 that have no magnetic order. Its competing phases and elements may have used any of our builds. Put on one zero, their energies agreed within 0.13 meV per atom in nine of ten, but about one magnetic run in fifty ended in another state."}, "notes": ["The moments are spins alone, and a site's is that within a sphere whose radius is about 0.4 of its atom's shortest bond.", "A label such as S1 counts that element's sites, in the structure's order.", "The polarisation is averaged over about 0.1 eV, and is negative since it favours the spin of the negative moments.", "A partly filled 5f shell has several states in r²SCAN, and a calculation can end in one that is up to 0.1 eV per atom above the lowest, with another gap and another ranking of the magnetic orders.", "The moments on uranium are the spins alone, without the orbital moment, which opposes the spin and is usually as large or larger. The real moments on uranium, and their order, may be quite different, or they may vanish.", "The fillings of the 5f orbitals in these states weren't compared, so some of the difference between them may not be a coupling of the spins.", "Without a U, r²SCAN can turn an insulating sulfide or selenide with moments into a metal, as r²SCAN did GaV₄S₈ in our tests, though most such metals had no gap in HSE06 either.", "r²SCAN can give a metal moments that are too large, or that the real one lacks, and can choose the wrong order."], "caution": "Some of these results are doubtful; see the notes after them.", "values": {"magnetic_order": "ferrimagnetic", "kind_of_order_is_decided_in_this_method": false, "net_moment_μB_per_formula_unit": 0.0, "site_moments_μB": {"Co": 1.93, "U": -1.99, "S1": 0.08, "S2": 0.07}, "spin_polarisation_at_fermi_level_percent": -100, "whole_band_gap_of_the_insulating_spin_eV": 2.42, "list_of_orders": [{"order": "spins opposed in all of the Co–U pairs at 3.32 Å, none of the U–U pairs at 5.19 Å and none of the Co–U pairs at 7.18 Å", "energy_meV_per_magnetic_atom": -49}, {"order": "the ground state's order (spins opposed in all of the Co–U pairs at 3.32 Å, none of the U–U pairs at 5.19 Å and all of the Co–U pairs at 7.18 Å)", "energy_meV_per_magnetic_atom": -49}, {"order": "spins opposed in half of the Co–U pairs at 3.32 Å, none of the U–U pairs at 5.19 Å and half of the Co–U pairs at 7.18 Å", "energy_meV_per_magnetic_atom": -24}, {"order": "parallel spins", "energy_meV_per_magnetic_atom": 0}, {"order": "spins opposed in half of the Co–U pairs at 3.32 Å, all of the U–U pairs at 5.19 Å and half of the Co–U pairs at 7.18 Å", "energy_meV_per_magnetic_atom": 0.8}]}, "structure": {"cell": {"a": 3.944, "b": 14.72, "c": 10.37}, "sites": [["Rb", "4c", 0, 0.2642, 0.25], ["Co", "4c", 0, 0.5408, 0.25], ["U", "4a", 0, 0, 0], ["S", "4c", 0, 0.9472, 0.25], ["S", "8f", 0, 0.3796, 0.5624]], "relaxed_in": "r²SCAN", "starting_structure": "a calculated one from the Alexandria database"}, "ground_state": {"method": "r²SCAN", "program": "dft", "energy_above_hull_meV_per_atom": null}, "notes_on_the_results": {"notes": ["Another order lies about as low in the rougher runs, and the net moment is small, so the kind of order isn't decided.", "By their coarse meshes of k-points, the list's energies can be several meV off.", "Spins are opposed in all of the Co–U pairs at 3.31 Å and in none of the Co–Co pairs at 3.94 Å. The pairs that S bridges at over 140° are U–S–U at 5.19 Å (147°), all parallel.", "No state is clearly lower than this one, of those found from 16 collinear starts. The list's distances and energies, per Co or U atom, are from rougher runs with fewer k-points, on the structure relaxed from parallel spins. With the two compared states relaxed and with the full k-points, this state lies 51 meV per Co or U atom below parallel spins. The list leaves out further states, from −5.9 up.", "It is a half-metal, with its gap in the spin of the positive moments. r²SCAN puts the filled 5f levels of uranium too high and the empty ones too low, which can close a gap, and then makes its magnetic order and spin polarisation unreliable.", "The d and f electrons can settle in several states here, and a plain start needn't reach the lowest. So after a first relaxation and search of the magnetic orders, the DFT code searched for it, on coarse settings and with no symmetry imposed. The r²SCAN structure and order were then found again, starting from that search's orbitals. A lower state may still exist, as in a larger cell. The starts and orders that this record tells of are the second search's. Each search of the orbitals was also tried with a negligible U, of 10⁻⁶ eV, which can change where it ends. The crystal isn't compared with competing phases, since their orbitals weren't searched in that way. The ground state wasn't run with spin–orbit coupling, since such a run can't be started from chosen orbitals here."]}}